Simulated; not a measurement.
{"formula": "Pd", "space_group": "Fm-3m", "property": "relaxed structure and ground state", "method": {"name": "BEEF-vdW", "program": "VASP 6.6.1", "in_general": "The crystal is relaxed with density functional theory in VASP, a plane-wave PAW code, using BEEF-vdW, a nonlocal van der Waals functional that was trained on molecules, solids and surfaces, with spin. DFT starts from a learned potential's guess (PET-MAD or PET-OMat) where that lies near the starting structure, and from the starting structure too where the guess goes far. A few collinear magnetic orders are tried wherever a moment survives, and the relaxation keeps the starting symmetry unless such an order lowers it. All this is at 0 K, for perfectly ordered crystals, without zero-point energy, spin–orbit coupling or a Hubbard U. VASP gives the energies, forces and stresses, and our own optimiser moves the atoms and the cell, with the stress corrected for the finite cutoff."}, "caution": "Some of these results are doubtful; see the notes after them.", "values": {"volume_Å3_per_atom": 15.84, "density_g_per_cm3": 11.15, "formation_energy_eV_per_atom": 0.0, "band_gap_eV": 0.0, "magnetic_order": "ferromagnetic", "net_spin_moment_μB_per_formula_unit": 0.39, "largest_atomic_spin_moment_μB": 0.4}, "structure": {"cell": {"a": 3.987}, "sites": [["Pd", "4a", 0, 0, 0]], "relaxed_in": "BEEF-vdW", "starting_structure": "a measured one from the Crystallography Open Database", "before_relaxation": {"space_group": "Fm-3m", "cell": {"a": 3.893}, "sites": [["Pd", "4a", 0, 0, 0]]}}, "measured": ["Measured at an unlisted temperature: a = 3.890 Å (Wyckoff, Crystal Structures, volume 1, 1963; COD 9008478). The relaxed volume is 7.7% larger.", "The calculation began from the structure of COD 9009820 (Ellner, Journal of the Less Common Metals, 1981, doi:10.1016/0022-5088(81)90140-5)."], "notes_on_the_results": {"notes": ["Relaxed Pd: space group Fm-3m, 1 atom in the primitive cell, 15.84 Å³ per atom, 11.15 g/cm³", "Neighbours: Pd has 12 Pd at 2.82 Å [cuboctahedron].", "Formation energy: 0.000 eV per atom, from fcc Pd (space group Fm-3m, ferromagnetic in BEEF-vdW, unlike the real metal).", "Magnetism: ferromagnetic, with a net moment of 0.39 μB per formula unit (μ₀M = 0.284 T). The moments within atomic spheres, whose radii are about 0.4 of each atom's shortest bond and so grow with it, are Pd 0.40 μB. DFT often gives a metal weak moments that the real one lacks, so these may not be real.", "This is the lowest state found from eight collinear starts. On the structure relaxed from parallel spins, rougher runs with fewer k-points give the states these energies in meV per Pd: parallel, 0; no moments, +11.3. With each relaxed and with the full k-points, the best other state lies 5.0 meV per Pd higher.", "Band gap (BEEF-vdW): none, so it is a metal. The density of states at the Fermi level, averaged over about 0.1 eV, is 1.86 per eV per atom. Its spin polarisation is 61%, in favour of the minority spin."]}, "run_times": {"this_calculation": ["VASP, BEEF-vdW single point, 12 runs (light settings): from 10 s (1 atom, 14×14×14 k-mesh) to 1.7 min (4 atoms, 1,024 k-points, spin-polarised) on 16 vCPUs, summing to 8.2 min.", "The learned potential PET-OMat, finite-difference Hessian to precondition DFT's relaxation, 3 runs (1 atom): 7 to 10 s each on 4 vCPUs (AMD EPYC), summing to 26 s.", "VASP, BEEF-vdW relaxation, 3 runs (1 atom): from 48 s (19×19×19 k-mesh, 3 steps) to 67 s (14×14×14 k-mesh, spin-polarised, 2 steps) on 16 vCPUs (AMD EPYC), summing to 2.8 min.", "VASP, BEEF-vdW single point with band energies (1 atom, 19×19×19 k-mesh, bands at 232 k-points, spin-polarised): 23 s on 16 vCPUs (AMD EPYC).", "Together these used 3.1 vCPU-hours."]}}